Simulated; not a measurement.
{"formula": "C10H8N4O14SYb2", "space_group": "C2/c", "property": "orbital make-up of the electronic states", "method": {"name": "r²SCAN+rVV10, with Löwdin's projections of the states", "program": "our DFT code", "known_error": "In our tests on 61 crystals, our DFT code and VASP agreed within 0.05 eV on a centre and 1 point on a share nine times in ten, but another choice of orbitals often changes a share by 10 to 60% of itself, and typically moves a centre by 0.1 eV, or by 0.3 for an early metal's d and 0.7 for a metal's p."}, "notes": ["Our DFT code projects the states on free atoms' orbitals, made orthogonal by Löwdin's method, and our own script averages over energy, so counts and shares are approximate.", "A shell's centre is the mean energy of the middle 80% of its filled states, over all its element's atoms, and its marks are the means around their 10% and 90% points. Its count includes its share of the bonds, so a formally empty shell has one too.", "Energies are from the valence-band top, and states are counted down to −12 eV. A shell may have gaps between its marks, so its centre is a mean and needn't be a level. Weight in a distant band can pull a mark far out, and the centre too.", "The shares of the highest filled and the lowest empty state are means over any states that are degenerate with them. Those within 0.3 eV can differ, since a flatter band nearby can outweigh that state.", "The rest of the states lies in shells that aren't named, such as most elements' outer s, or in no orbital, as between the atoms. Most metals' empty p shells aren't projected on, so their neighbours' counts and shares take in part of that weight.", "The d shell of Yb is wide enough to take in part of the neighbours' states, so its weight in the filled states can be too high.", "These states are calculated without spin–orbit coupling, which would split Yb 4f.", "The remaining notes are on the crystal's structure and ground state.", "r²SCAN binds trivalent Yb too weakly, by about 0.6 eV for each Yb atom beyond its usual error, and divalent YbCl₂ by 0.4, in our tests against measurement. It also puts Yb's filled 4f levels too high, which narrows the gap of a compound of divalent Yb or closes it.", "Beside the open 4f shell of trivalent Ce, Eu or Yb, the gap in r²SCAN+rVV10 usually opens at the 4f levels, and was 4 to 8 times too narrow in our tests on five oxides.", "r²SCAN+rVV10 can choose the wrong magnetic order, or give one to a crystal that really has none."], "caution": "Some of these results are doubtful; see the notes after them.", "values": {"filled_shells": {"Yb 5d": {"electrons_per_atom": 1.2, "centre_eV": -4.23, "lower_mark_eV": -7.8, "upper_mark_eV": -1.4}, "Yb 4f": {"electrons_per_atom": 13.0, "centre_eV": -1.39, "lower_mark_eV": -2.4, "upper_mark_eV": -0.4}, "C 2p": {"electrons_per_atom": 2.3, "centre_eV": -5.51, "lower_mark_eV": -10.4, "upper_mark_eV": -0.5}, "O 2p": {"electrons_per_atom": 4.8, "centre_eV": -3.26, "lower_mark_eV": -7.1, "upper_mark_eV": -0.8}, "N 2p": {"electrons_per_atom": 3.6, "centre_eV": -4.85, "lower_mark_eV": -10.3, "upper_mark_eV": -1.4}, "H 1s": {"electrons_per_atom": 0.5, "centre_eV": -7.06, "lower_mark_eV": -10.2, "upper_mark_eV": -4.4}, "S 3p": {"electrons_per_atom": 1.2, "centre_eV": -6.5, "lower_mark_eV": -6.9, "upper_mark_eV": -4.9}}, "shares_within_0.3_eV_of_the_valence_band_top_percent": {"C 2p": 41, "O 2p": 30, "Yb 4f": 24, "N 2p": 4, "the rest": 1}, "shares_within_0.3_eV_of_the_conduction_band_bottom_percent": {"Yb 4f": 92, "O 2p": 6, "the rest": 1}, "shares_of_the_highest_filled_state_percent": {"C 2p": 62, "O 2p": 27, "N 2p": 6, "Yb 4f": 4, "the rest": 1}, "shares_of_the_lowest_empty_state_percent": {"Yb 4f": 93, "O 2p": 5, "C 2p": 1, "the rest": 1}, "other_spins_edge_below_the_valence_band_top_eV": 0.02, "other_spins_edge_above_the_conduction_band_bottom_eV": 2.93, "top_and_bottom_have_opposite_spins": false}, "structure": {"cell": {"a": 20.69, "b": 6.544, "c": 12.846, "beta": 107.26}, "sites": [["Yb", "8f", 0.1475, 0.0786, 0.2892], ["C", "8f", 0.0834, 0.4811, 0.0926], ["C", "8f", 0.1254, 0.3865, 0.9611], ["C", "8f", 0.1316, 0.2306, 0.0364], ["C", "8f", 0.1541, 0.4118, 0.8694], ["C", "8f", 0.1629, 0.027, 0.0469], ["O", "8f", 0.0428, 0.0923, 0.7006], ["O", "8f", 0.0484, 0.162, 0.3322], ["O", "8f", 0.1637, 0.4104, 0.3398], ["O", "8f", 0.17, 0.2552, 0.8262], ["O", "8f", 0.1711, 0.0587, 0.6389], ["O", "8f", 0.1795, 0.0574, 0.4717], ["O", "8f", 0.2383, 0.404, 0.6776], ["N", "8f", 0.0944, 0.458, 0.4992], ["N", "8f", 0.1062, 0.2932, 0.1184], ["H", "8f", 0.0598, 0.4218, 0.6388], ["H", "8f", 0.08, 0.3236, 0.459], ["H", "8f", 0.2204, 0.4492, 0.7355], ["H", "8f", 0.2134, 0.275, 0.6522], ["S", "4e", 0, 0.0315, 0.25]], "relaxed_in": "r²SCAN+rVV10", "starting_structure": "a measured one from the Crystallography Open Database"}, "ground_state": {"method": "r²SCAN+rVV10", "program": "our DFT code", "energy_above_hull_meV_per_atom": 93, "magnetic_order": "ferromagnetic", "kind_of_order_is_decided_in_this_method": false}, "notes_on_the_results": {"notes": ["What a shell has below the lowest energy that is counted, as in the 2s bands of N, O and F, is left out, so its count can be short. That limit may run through a band here, so the marks and centres of C 2p, N 2p and H 1s may depend on it.", "The remaining notes are on the crystal's structure and ground state.", "The magnetic order is undecided, since the lowest states are too close to rank with confidence."]}, "run_times": {"this_property": ["Our DFT code, r²SCAN+rVV10 single point with density of states (78 atoms, 75 k-points, 405-point k-mesh for the density of states, spin-polarised): 15 min on 16 vCPUs (AMD EPYC)."]}}